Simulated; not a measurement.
{"formula": "Ba2HfF8", "space_group": "Cm", "property": "electric field gradients and quadrupole couplings", "method": {"name": "r²SCAN", "program": "dft", "known_error": "In our tests on 74 crystals, 83 quadrupole couplings of various elements lay typically 10% from the measured ones, and within 25% four times in five, though small ones can be far off."}, "notes": ["The gradients are for atoms at rest. Vzz is the tensor's principal value of largest size. A coupling is the size of eQVzz/h, for the isotope's tabulated quadrupole moment Q (Stone, IAEA, INDC(NDS)-0833, 2021). A site's number counts its element's sites in the structure's order.", "Spin–orbit coupling is left out, which can move the gradients at and beside Hf. In our tests it moved some heavy elements' by next to nothing, and Bi's in Bi₂Se₃ by over half.", "The remaining notes are on the crystal's structure and ground state.", "The gap of a halide in r²SCAN is typically 25 to 35% too narrow, by our tests."], "caution": "Some of these results are doubtful; see the notes after them.", "values": {"sites": {"Ba": {"Vzz_1e21_V_per_m2": -11.0, "asymmetry": 0.37, "Vzz_axis": "at 35° to its shortest bond (to F)", "isotope": "137Ba", "quadrupole_coupling_size_MHz": 63.0, "highest_NQR_line_MHz": 32.2}, "Hf": {"Vzz_1e21_V_per_m2": 29.6, "asymmetry": 0.3, "isotope": "177Hf", "quadrupole_coupling_size_MHz": 2410, "highest_NQR_line_MHz": 512}, "F1": {"Vzz_1e21_V_per_m2": 5.37, "asymmetry": 0.89}, "F2": {"Vzz_1e21_V_per_m2": 8.7, "asymmetry": 0.21}, "F3": {"Vzz_1e21_V_per_m2": 1.71, "asymmetry": 0.57}, "F4": {"Vzz_1e21_V_per_m2": 4.84, "asymmetry": 0.51}, "F5": {"Vzz_1e21_V_per_m2": 4.95, "asymmetry": 0.92}}}, "structure": {"cell": {"a": 6.472, "b": 15.354, "c": 4.185, "beta": 125.24}, "sites": [["Ba", "4b", 0, 0.1666, 0], ["Hf", "2a", 0.4895, 0, 0.0736], ["F", "2a", 0.1767, 0, 0.0805], ["F", "2a", 0.6103, 0, 0.6642], ["F", "4b", 0.0032, 0.271, 0.4946], ["F", "4b", 0.2701, 0.4101, 0.305], ["F", "4b", 0.2982, 0.1046, 0.748]], "relaxed_in": "r²SCAN", "starting_structure": "a calculated one from the Alexandria database"}, "ground_state": {"method": "r²SCAN", "program": "dft", "energy_above_hull_meV_per_atom": 59, "magnetic_order": "none"}, "notes_on_the_results": {"notes": ["Where the asymmetry is near 1, Vzz's sign and axis say little.", "The remaining notes are on the crystal's structure and ground state.", "The crystal lies 59 meV per atom above another structure of this formula, one built by analogy with a form of Ba₂ZrF₈, in space group Pnma."]}, "run_times": {"this_property": ["r²SCAN single point with electric field gradients (11 atoms, 240 k-points): 26 s on 4 vCPUs (AMD EPYC)."]}}